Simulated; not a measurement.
{"formula": "Al2VO(BO3)2", "space_group": "R32", "property": "band gap", "method": {"name": "HSE06, without phonons or spin–orbit coupling", "program": "dft", "known_error": "In our tests on seven magnetic oxides of Ti or V, HSE06's gap was 0.9 to 2.2 eV wider than the measured one."}, "notes": ["Whether the gap is direct is judged in the zone of the magnetic cell, which is twice as large as the crystal's primitive cell and folds its bands.", "Excitations within a partly filled d shell can absorb light far below this gap.", "The remaining notes are on the crystal's structure and ground state.", "r²SCAN+U can choose the wrong magnetic order, or give one to a crystal that really has none."], "structure": {"cell": {"a": 4.676, "c": 22.91}, "sites": [["Al", "6c", 0, 0, 0.4269], ["V", "3a", 0, 0, 0], ["B", "6c", 0, 0, 0.2704], ["O", "3b", 0, 0, 0.5], ["O", "18f", 0.0063, 0.7102, 0.2713]], "relaxed_in": "r²SCAN+U (U = 1 eV on V)", "starting_structure": "a calculated one from the Open Quantum Materials Database"}, "values": {"band_gap_eV": 3.63, "gap_type": "direct", "least_direct_gap_eV": 3.63, "sizes_of_the_largest_moments_within_atomic_spheres_μB": {"V": 2.33}}, "ground_state": {"method": "r²SCAN+U", "program": "dft", "energy_above_hull_meV_per_atom": 89, "band_gap_eV": 2.7, "magnetic_order": "antiferromagnetic"}, "run_times": {"this_property": ["HSE06 single point with band energies (24 atoms, 30 k-points, bands at 5 k-points, spin-polarised): 76 s on 16 vCPUs (AMD EPYC)."]}}